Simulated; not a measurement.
{"formula": "Sr2Ru2Ge2N", "space_group": "C2/m", "property": "Bader charges", "method": {"name": "r²SCAN, with Bader's analysis of the density", "program": "our DFT code", "known_error": "In our tests on over 100 crystals, our DFT code's and VASP's mean charges of an element differed by 0.01 e in the median, and by about 0.3 e at most, in perchlorates, where our DFT code's match a calculation with all the electrons."}, "notes": ["A Bader charge is not an oxidation state: in a salt it's usually smaller, and in an alloy it also counts how the atoms share the space.", "Our own script averages the atoms' charges, and gives any maximum of the density on a bond between two like atoms of a non-metal or metalloid to those atoms.", "Electrons between the atoms, as in an electride, count as an atom's unless the density has a maximum there."], "structure": {"cell": {"a": 11.524, "b": 4.092, "c": 7.339, "beta": 125.4}, "sites": [["Sr", "4i", 0.4423, 0, 0.6986], ["Ru", "4i", 0.1832, 0, 0.0708], ["Ge", "4i", 0.1835, 0, 0.736], ["N", "2a", 0, 0, 0]], "relaxed_in": "r²SCAN", "starting_structure": "a calculated one from the Alexandria database"}, "values": {"mean_charges_e": {"Sr": 1.39, "Ru": -0.23, "Ge": -0.55, "N": -1.23}, "mean_basin_volumes_Å3": {"Sr": 18.7, "Ru": 20.4, "Ge": 24.7, "N": 13.4}}, "ground_state": {"method": "r²SCAN", "program": "our DFT code", "energy_above_hull_meV_per_atom": 0, "magnetic_order": "none"}, "run_times": {"this_property": ["Our DFT code, r²SCAN single point with Bader charges (7 atoms, 672 k-points): 12 s on 16 vCPUs (AMD EPYC)."]}}